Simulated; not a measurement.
{"formula": "ThHg3", "space_group": "P6_3/mmc", "property": "plasma frequency and Fermi velocity", "method": {"name": "r²SCAN", "program": "The DFT code and BoltzTraP2 26.3.1", "known_error": "In our tests on 28 metals, its plasma frequencies missed the measured ones by 13% in the median and were mostly too high, most of all in the magnets Fe and FeSn, at 1.7 and 2.6 times the measured."}, "notes": ["BoltzTraP2 interpolated the bands from 560 irreducible k-points. The sums over the Fermi surface are at 300 K, without spin–orbit coupling. The plasma frequency is Drude's, unscreened. All electrons are taken to have one mean free path λ, which isn't calculated. Correlations that make electrons heavier are left out."], "values": {"plasma_frequency_eV": 4.01, "rms_fermi_velocity_1e5_m_per_s": 5.53, "resistivity_times_mean_free_path_1e-16_ohm_m2": 18.1, "lowest_plasma_frequency_eV": 4.0, "highest_plasma_frequency_eV": 4.02, "resistivity_times_mean_free_path_along_best_axis_1e-16_ohm_m2": 18.1, "resistivity_times_mean_free_path_along_worst_axis_1e-16_ohm_m2": 18.2}, "structure": {"cell": {"a": 6.798, "c": 4.972}, "sites": [["Th", "2c", "1/3", "2/3", 0.25], ["Hg", "6h", 0.8386, 0.6772, 0.25]], "relaxed_in": "r²SCAN", "starting_structure": "a measured one from the Crystallography Open Database"}, "ground_state": {"method": "r²SCAN", "program": "dft", "energy_above_hull_meV_per_atom": 0, "magnetic_order": "none"}, "notes_on_the_results": {"notes": ["The plasma frequency is 4.02 eV in the ab plane and 4.00 along c, with a root mean square of 4.01. On their own k-mesh, these sums have 0.50 states per eV and atom at the Fermi level.", "The resistivity times λ is 18.2 × 10⁻¹⁶ Ω m² in the ab plane and 18.1 along c, with a harmonic mean of 18.1."]}, "run_times": {"this_property": ["r²SCAN single point with band energies, 2 runs (8 atoms, 288 k-points): 17 s (bands at 48 k-points) and 21 s (bands at 98 k-points) on 4 vCPUs (AMD EPYC).", "r²SCAN single point with band energies, 5 runs (8 atoms, 288 k-points): from 12 s (bands at 320 k-points) to 18 s (bands at 560 k-points) on 16 vCPUs (AMD EPYC), summing to 74 s.", "BoltzTraP2, band interpolation and Boltzmann transport, 4 runs (8 atoms, 4 bands): from 4 s (48 irreducible k-points) to 6 s (560 irreducible k-points) on 4 vCPUs (Intel Xeon), summing to 21 s.", "Together these used 24 vCPU-minutes."]}}